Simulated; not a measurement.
{"formula": "Sn3(AsO4)F3", "space_group": "R3", "property": "a calculation that gave no result", "of": {"calculation": "band gap's change with temperature"}, "method": {"name": "the non-adiabatic theory of Allen, Heine and Cardona, with r²SCAN's electrons and harmonic phonons from displaced atoms in a supercell", "program": "VASP 6.6.1, and our DFT code for the ground state and the response to a field"}, "notes": ["The remaining notes are on the crystal's structure and ground state.", "The gap in r²SCAN is typically 20 to 30% too narrow, by our tests."], "structure": {"cell": {"a": 12.159, "c": 4.744}, "sites": [["Sn", "9b", 0.0938, 0.5454, 0], ["As", "3a", 0, 0, 0.8371], ["O", "3a", 0, 0, 0.4778], ["O", "9b", 0.0544, 0.1515, 0.9385], ["F", "9b", 0.1295, 0.3977, 0.0729]], "relaxed_in": "r²SCAN", "starting_structure": "a calculated one from the Alexandria database"}, "ground_state": {"method": "r²SCAN", "program": "our DFT code", "energy_above_hull_meV_per_atom": 163, "magnetic_order": "none"}, "notes_on_the_results": {"notes": ["In r²SCAN it has an imaginary phonon, of 2i meV, away from Γ, so there are no harmonic vibrations to average over. So soft a mode depends on the functional and the meshes, and needn't mean that the crystal distorts. That phonon's wave vector is (0, 1, 0.5), in the reciprocal axes of the cell that is given."]}, "run_times": {"this_calculation": ["Our DFT code, r²SCAN single point (11 atoms, 54 k-points): 5 s on 4 vCPUs (AMD EPYC).", "Our DFT code, r²SCAN DFPT permittivity and Born charges with their ground state (11 atoms, 54 k-points, further k-points of its own for the field's response): 10 s on 16 vCPUs (AMD EPYC).", "The learned potential PET-OMAD, relaxation, and quasi-harmonic phonons in supercells (11-atom unit cell): 2.9 min on 4 vCPUs (AMD EPYC)."]}}